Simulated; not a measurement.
{"molecule": "InMe(OH)", "what": "The cross section and rate for the ionisation of hydroxo(methyl)indium by electrons, with its polarisability, in the gas", "formula": "CH4InO", "ligands": {"Me": "methyl", "OH": "hydroxo"}, "about": "Each species is calculated as one molecule in vacuum, in its lowest form found. Molecules are chosen to fill series, and some have never been made.", "series": ["The ions of MMe(OH), in the gas", "The ions of In(OH)X, in the gas", "The ions of InMeX, in the gas", "The ions of InMeₙ(OH), in the gas", "The ions of InMe₂₋ₙ(OH)ₙ, in the gas", "The ions of InMe(OH)ₙ, in the gas"], "method": {"structure": "The lowest form found of the neutral, a doublet, from starts that the learned potential OrbMol-v2 proposed. It was relaxed in ωB97X-D3(BJ), in PySCF.", "cross_section": "The binary-encounter-Bethe (BEB) model of Kim and Rudd (Phys. Rev. A 50, 3954), a formula with no fitted constant, on the binding and kinetic energies of Hartree–Fock orbitals from PySCF 2.15.1. Those are in def2-TZVP. The level with the largest share (99%) of the orbital that ωB97X-D3(BJ)'s ion lacks is moved to ωB97M-V's vertical ionisation energy, as is any that lies above that, and the others keep Hartree–Fock's energies, which are often too deep. The rates depend strongly on those levels, so they're rougher than the peak. It's the total over all the ions that a collision gives, but leaves out excitation followed by autoionisation. Orbitals of like energies are listed together. Atoms beyond Ne have that basis uncontracted, and SBKJC core potentials, after Huo and Kim (Chem. Phys. Lett. 319, 576). Ionisation from those cores is left out.", "on_G₀W₀'s_levels": "The same sum, on ωB97X-D3(BJ)'s orbitals in that basis, with their binding energies from PySCF's G₀W₀ (density-fitted, by analytic continuation), and with no level moved. Each estimates a band of the photoelectron spectrum, without spin–orbit coupling, though beyond about 20 eV a real band often breaks up into satellites. Levels that DFT puts deeper than 40 eV only keep DFT's energies, and are marked so. A level's make-up is Löwdin's, in the free atoms' orbitals. Each spin has levels of its own, which only roughly stand for the ion's multiplets.", "dipole_and_polarisability": "ωB97M-V without its VV10 term, in PySCF, with all electrons in x2c-TZVPPall and diffuse functions. The polarisability is the electronic part alone, from the dipole in small static fields."}, "checks_against_measurements": ["On 13 measured peak cross sections of main-group molecules (etchants, CO2 and halides of Si, Ga, Ge and Sn), BEB on Hartree–Fock's levels is off by a mean of 1.54 Å² (20.6%), and it misses the limits that were set beforehand (20% in values, 50% in their differences, and 85% of those with the right sign). Its mean signed error is -9.8%, and its largest is 3.71 Å². Its differences between related molecules are 38% off, and 10 of the 11 that are clearly not zero have the right sign. On those 13, BEB on G₀W₀'s levels is off by 22.7%, and misses the limits too. On 7 more (alcohols, oxides of nitrogen and C2H2), which are too few to judge, the two are off by 12.5% and 20.6%, or 16.1% and 19.5% with a rough value for SiMe4.", "The rates, and the cross sections away from the peak, aren't checked.", "On 240 measured photoelectron bands up to 20 eV, of 50 small closed-shell molecules with no metal (matched in order), G₀W₀ is off by a mean of 0.24 eV (1.6%) and at most 1.0 eV, which passes the limit of 3% that was set beforehand. On 58 measured first bands of closed shells, many with heavy atoms, G₀W₀ is off by a mean of 0.15 eV (1.3%) and at most 0.5 eV, which passes the limit of 3% that was set beforehand. Radicals' aren't checked.", "On 16 measured polarisabilities (of hydrides, halides, three metallocenes and OsO4), ωB97M-V is off by a mean of 0.31 Å³ (3.6%), which passes the limit of 6% that was set beforehand, as do its trends. It had no case like this one, so this counts as unchecked."], "vertical_ionisation_energy_eV": {"ωB97M-V": 7.63, "PBE0-D3(BJ)": 7.61, "r²SCAN-D4": 7.64, "B2GP-PLYP-D3(BJ)": 7.57, "CCSD(T)": 7.57}, "Hartree–Fock_orbitals_[binding_eV,kinetic_eV,electrons]": [[8.0, 24.9, 1, "moved to the ionisation energy"], [10.3, 33.2, 1], [11.9, 39.3, 1], [12.2, 57.5, 2], [12.7, 49.3, 1], [13.8, 46.9, 1], [15.1, 26.4, 4], [16.6, 49.7, 2], [24.6, 39.0, 1], [25.1, 43.6, 1], [27.7, 121.2, 9], [28.1, 112.1, 1], [34.2, 72.8, 2], [97.1, 89.6, 6], [144.4, 59.7, 2], [305.2, 435.9, 2], [557.9, 794.5, 2]], "BEB_cross_section_Å²": {"8 eV": 0.0536, "10 eV": 0.355, "12 eV": 0.726, "15 eV": 1.59, "20 eV": 3.45, "30 eV": 5.95, "50 eV": 8.29, "70 eV": 8.91, "100 eV": 8.83, "200 eV": 7.32, "500 eV": 4.52, "1000 eV": 2.81}, "its_peak": {"eV": 80, "Å²": 8.96}, "BEB_rate_coefficient_for_Maxwellian_electrons_m³_per_s": {"kT = 2 eV": {"value": 4.4e-16, "with_the_methods'_highest_and_lowest_ionisation_energies": [4.3e-16, 4.5e-16]}, "kT = 3 eV": {"value": 2.6e-15, "with_the_methods'_highest_and_lowest_ionisation_energies": [2.6e-15, 2.6e-15]}, "kT = 5 eV": {"value": 1.4e-14, "with_the_methods'_highest_and_lowest_ionisation_energies": [1.4e-14, 1.4e-14]}, "kT = 10 eV": {"value": 6.3e-14, "with_the_methods'_highest_and_lowest_ionisation_energies": [6.3e-14, 6.4e-14]}}, "on_G₀W₀'s_levels": {"G₀W₀_levels_[binding_eV,kinetic_eV,electrons,make-up]": [[7.7, 29.5, 1, "33% In 5s, 27% In 5p"], [10.0, 42.8, 1, "42% O 2p, 38% C 2p"], [10.6, 58.1, 2, "94% O 2p"], [10.8, 46.6, 1, "47% O 2p, 37% C 2p"], [11.8, 43.7, 1, "48% O 2p, 26% In 5s"], [12.6, 43.0, 1, "44% O 2p, 26% In 5s"], [14.2, 27.1, 4, "57% C 2p, 37% H 1s"], [15.3, 49.1, 2, "61% O 2p"], [21.9, 47.1, 2, "43% C 2s, 35% H 1s"], [24.3, 118.6, 8, "96% In 4d"], [24.5, 121.1, 1, "100% In 4d"], [24.6, 106.1, 1, "85% In 4d"], [29.2, 73.5, 2, "72% O 2s"], [84.8, 89.8, 6, "100% In 4p", "DFT's"], [127.9, 60.5, 2, "99% In 4s", "DFT's"], [279.3, 435.5, 2, "99% C 1s", "DFT's"], [521.7, 793.9, 2, "100% O 1s", "DFT's"]], "BEB_cross_section_Å²": {"8 eV": 0.039, "10 eV": 0.306, "12 eV": 0.818, "15 eV": 1.91, "20 eV": 3.99, "30 eV": 6.83, "50 eV": 9.4, "70 eV": 10.0, "100 eV": 9.92, "200 eV": 8.2, "500 eV": 5.04, "1000 eV": 3.13}, "its_peak": {"eV": 78, "Å²": 10.1}, "BEB_rate_coefficient_for_Maxwellian_electrons_m³_per_s": {"kT = 2 eV": 4.6e-16, "kT = 3 eV": 2.9e-15, "kT = 5 eV": 1.6e-14, "kT = 10 eV": 7.3e-14}, "agreement": "Its first level, at 7.69 eV, is 1% above ωB97M-V's vertical ionisation energy. Its peak is 12% above that on Hartree–Fock's levels, and its rate at kT = 3 eV is 11% above theirs."}, "in_ωB97M-V": {"dipole_moment_D": 1.98, "mean_polarisability_Å³": 9.74}, "atoms_in_ωB97X-D3(BJ)_Å": "In 0.000 0.000 0.000; C 2.069 -0.478 -0.516; H 2.489 -1.157 0.225; H 2.097 -0.947 -1.500; H 2.617 0.465 -0.528; O -0.282 1.985 0.142; H -1.172 2.269 0.365", "run_times": ["ωB97X-D3(BJ) relaxations of a neutral species, with its vibrations, and its single points in four functionals and with spin–orbit coupling, and its ions at that structure, its Hartree–Fock orbitals and its dipole in small fields, in PySCF (7 atoms): 367 s on 4 vCPUs (AMD EPYC).", "ωB97X-D3(BJ) single points of a neutral and its cation, with the neutral's Hartree–Fock orbitals and G0W0 levels, in PySCF (7 atoms): 20 s on 4 vCPUs (AMD EPYC)."]}